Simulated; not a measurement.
{"formula": "LaPt3P", "space_group": "I4mm", "property": "plasma frequency and Fermi velocity", "method": {"name": "r²SCAN", "program": "The DFT code and BoltzTraP2 26.3.1", "known_error": "In our tests on 28 metals, its plasma frequencies missed the measured ones by 13% in the median and were mostly too high, most of all in the magnets Fe and FeSn, at 1.7 and 2.6 times the measured."}, "notes": ["BoltzTraP2 interpolated the bands from 210 irreducible k-points. The sums over the Fermi surface are at 300 K, without spin–orbit coupling. The plasma frequency is Drude's, unscreened. All electrons are taken to have one mean free path λ, which isn't calculated. Correlations that make electrons heavier are left out."], "structure": {"cell": {"a": 4.082, "c": 11.003}, "sites": [["La", "2a", 0, 0, 0], ["Pt", "2a", 0, 0, 0.4205], ["Pt", "4b", 0, 0.5, 0.2407], ["P", "2a", 0, 0, 0.6294]], "relaxed_in": "r²SCAN", "starting_structure": "a calculated one from the Alexandria database"}, "values": {"plasma_frequency_eV": 3.71, "rms_fermi_velocity_1e5_m_per_s": 4.63, "resistivity_times_mean_free_path_1e-16_ohm_m2": 17.4, "lowest_plasma_frequency_eV": 3.62, "highest_plasma_frequency_eV": 3.88, "resistivity_times_mean_free_path_along_best_axis_1e-16_ohm_m2": 16.9, "resistivity_times_mean_free_path_along_worst_axis_1e-16_ohm_m2": 18.4}, "ground_state": {"method": "r²SCAN", "program": "dft", "energy_above_hull_meV_per_atom": 33, "magnetic_order": "none"}, "notes_on_the_results": {"notes": ["The plasma frequency is 3.62 eV in the ab plane and 3.88 along c, with a root mean square of 3.71. On their own k-mesh, these sums have 0.45 states per eV and atom at the Fermi level.", "The resistivity times λ is 16.9 × 10⁻¹⁶ Ω m² in the ab plane and 18.4 along c, with a harmonic mean of 17.4.", "The remaining notes are on the crystal's structure and ground state.", "The crystal lies 33 meV per atom above another structure of this formula, one from our own calculations in space group P4/nmm."]}, "run_times": {"this_property": ["r²SCAN single point with band energies, 3 runs (5 atoms, 512 k-points): from 14 s (bands at 89 k-points) to 25 s (bands at 320 k-points) on 4 vCPUs (AMD EPYC), summing to 60 s.", "BoltzTraP2, band interpolation and Boltzmann transport, 2 runs (5 atoms, 3 bands): 5 s (89 irreducible k-points) and 5 s (210 irreducible k-points) on 4 vCPUs (AMD EPYC).", "Together these used 4.7 vCPU-minutes."]}}